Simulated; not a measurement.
{"material": "YIrGe", "space_group": "Pnma (62)", "method": "Plane-wave PAW DFT in our DFT code, on a perfect, fully ordered crystal, which may really be disordered, or stable only at another pressure or temperature. The main method, r²SCAN, relaxed it at 0 K within its space group, and searched its primitive cell for a lower electronic or magnetic state. Its Fermi surface is in r²SCAN, PBEsol, LAK (the meta-GGA of Lebeda, Aschebrock and Kümmel), HSE06 and r²SCAN with spin–orbit coupling, all from that structure and any moments, with no further search. Spin–orbit coupling is left out unless it's named. The interpolated bands were cut into sheets at a row of energies, for a thermal mean at 295 K, and Chambers's formula was summed over the electrons' semiclassical orbits on them, without magnetic breakdown. Except in any section on phonons, the scattering isn't calculated. Every state is assumed to have either the same mean free path λ or the same relaxation time, whose size then cancels from the weak-field Hall coefficient.", "definitions": "The Hall tensor R is that of E = (R B) × J, and is negative for electrons. Its mean is a third of its trace. The Hall density is 1/|eR|, from that mean, and counts the carriers only for a single round pocket. ρλ is the resistivity times an equal path, and its mean is that of the mean conductivity. The Hall mobility is the size of the mean R over the mean resistivity, so in an anisotropic metal it mixes directions. It's left out where the anisotropy is extreme, or puts it above the mobility for every choice of axes. The ballistic conductance is per area of the named plane. x lies along a, y in the plane of a and b, and z at right angles to both.", "tests": "Our tests, as shares of a Hall tensor's largest component (or of 0.5e-10 m³/C, if that is more), for assumed scattering: in the main method, finer meshes and sheets moved about 4,000 metals' tensors at 0 K by a median 0.3%, about one in 100 by over 10%, and the worst by 56%. Our own sum over the triangles stands in for the orbits where the usual sheets failed, where ρλ differs over tenfold between directions, or where the tensors at 0 and 295 K lie very far apart. In PBEsol, VASP with BoltzTraP2 repeated 131 cells of up to 8 atoms within a median 2.5% for equal paths and 5% for equal times, though a tenth were over about 20% off, and the worst 73%. The finer settings moved the mean transverse magnetoresistance at 100 T nm by a median 0.3% of itself and up to 20%, where it's over 0.001%. HSE06's k-mesh is twice as coarse as the others', and neither it nor the phonons' meshes were tested.", "lab_check": "Our Hall coefficients missed their lab check, which was fixed beforehand for equal paths. In 15 nonmagnetic compounds at room temperature, two of them silicides and none an aluminide, the main method's differed from the measured ones by a median 59%, with one sign wrong, and 5 of 14 elements' signs were wrong too. For equal times the compounds' differed by 57%, with no sign wrong. With the phonons' own scattering they differed by 39%, with no sign wrong, in the 14 that gave a value. Most of the measurements are of films or were read off figures, and three doubtful ones were left out. Other studies of three of our worst misses, which we looked for only afterwards, differ from those used by up to tenfold and lie nearer to ours, so these figures may overstate our errors up to twofold.", "series": ["Crystals in Pnma with 4 Ge, 4 Ir and 4 X in the primitive cell: Hall coefficients", "Crystals in Pnma with 4 Ge, 4 Y and 4 X in the primitive cell: Hall coefficients", "Crystals in Pnma with 4 Ir, 4 Y and 4 X in the primitive cell: Hall coefficients"], "doubts": ["Some of these results are doubtful; see the notes after them."], "with_the_phonons'_scattering": "Its phonons weren't calculated, so its stability is unchecked too.", "Hall_coefficient_at_295_K_for_assumed_scattering_1e-10_m3_C": {"r²SCAN": {"equal_mean_free_paths": {"field along a": 4.89, "field along b": 1.96, "field along c": -8.87, "mean": -0.675}, "equal_relaxation_times": {"field along a": 5.52, "field along b": 1.94, "field along c": -3.54, "mean": 1.31}}, "PBEsol": {"equal_mean_free_paths": {"field along a": 4.15, "field along b": 2.04, "field along c": -7.22, "mean": -0.346}, "equal_relaxation_times": {"field along a": 4.0, "field along b": 1.37, "field along c": -3.17, "mean": 0.733}}, "LAK": {"equal_mean_free_paths": {"field along a": 5.2, "field along b": 1.95, "field along c": -9.92, "mean": -0.925}, "equal_relaxation_times": {"field along a": 6.18, "field along b": 2.17, "field along c": -3.74, "mean": 1.54}}, "HSE06": {"equal_mean_free_paths": {"field along a": 7.53, "field along b": 0.683, "field along c": -13.1, "mean": -1.63}, "equal_relaxation_times": {"field along a": 10.4, "field along b": 5.44, "field along c": -2.4, "mean": 4.49}}, "r²SCAN with spin–orbit coupling": {"equal_mean_free_paths": {"field along a": 5.47, "field along b": 3.08, "field along c": -10.4, "mean": -0.614}, "equal_relaxation_times": {"field along a": 6.7, "field along b": 2.56, "field along c": -3.29, "mean": 1.99}}}, "its_mean_for_equal_paths": {"sign": "All 5 methods with a value have it negative, though they share that assumption.", "range_across_methods_1e-10_m3_C": 1.28, "as_percent_of_their_mean_size": 150.0, "equal_times_give_the_opposite_sign_in": ["r²SCAN", "PBEsol", "LAK", "HSE06", "r²SCAN with spin–orbit coupling"]}, "by_band_in_r²SCAN_for_equal_paths": {"about": "The bands near the Fermi level, upwards in energy, but for those with next to no part. Two that a screw axis sticks together on a face of the zone count as one.", "bands": [{"percent_of_the_conductivity": 47.1, "part_of_the_mean_Hall_coefficient_1e-10_m3_C": 5.39}, {"percent_of_the_conductivity": 52.9, "part_of_the_mean_Hall_coefficient_1e-10_m3_C": -6.06}]}, "magnetoresistance": {"about": "The rise of the resistivity in a field, in % and to no finer than 0.001, for equal paths. It depends only on the field times the path. A mean is over fields and currents along x, y and z. These values have no lab check.", "transverse_mean": {"r²SCAN": {"100 T nm": 0.57, "1000 T nm": 26.0}, "PBEsol": {"100 T nm": 0.57, "1000 T nm": 25.0}, "LAK": {"100 T nm": 0.57, "1000 T nm": 27.0}, "HSE06": {"100 T nm": 0.88, "1000 T nm": 41.0}, "r²SCAN with spin–orbit coupling": {"100 T nm": 0.98, "1000 T nm": 33.0}}, "longitudinal_mean": {"r²SCAN": {"100 T nm": 0.32, "1000 T nm": 12.0}, "PBEsol": {"100 T nm": 0.33, "1000 T nm": 12.0}, "LAK": {"100 T nm": 0.3, "1000 T nm": 11.0}, "HSE06": {"100 T nm": 0.35, "1000 T nm": 13.0}, "r²SCAN with spin–orbit coupling": {"100 T nm": 0.3, "1000 T nm": 9.4}}, "in_r²SCAN_at_100_T_nm": {"field along x": {"current along x": 0.44, "current along y": 0.42, "current along z": 0.93}, "field along y": {"current along x": 0.45, "current along y": 0.14, "current along z": 0.41}, "field along z": {"current along x": 0.84, "current along y": 0.36, "current along z": 0.37}}}, "Fermi_surface": {"r²SCAN": {"rho_lambda_1e-16_ohm_m2": {"along a": 39.4, "along b": 22.9, "along c": 30.6, "mean": 29.5}, "mean_speed_1e5_m_s": 4.31, "ballistic_conductance_1e15_S_m2": {"(001)": 0.228, "(100)": 0.211, "(010)": 0.284, "(110)": 0.268, "(101)": 0.228, "(011)": 0.294, "(111)": 0.274}}, "PBEsol": {"rho_lambda_1e-16_ohm_m2": {"along a": 35.3, "along b": 21.9, "along c": 29.0, "mean": 27.6}, "mean_speed_1e5_m_s": 4.12, "ballistic_conductance_1e15_S_m2": {"(001)": 0.243, "(100)": 0.233, "(010)": 0.298, "(110)": 0.285, "(101)": 0.244, "(011)": 0.311, "(111)": 0.291}}, "LAK": {"rho_lambda_1e-16_ohm_m2": {"along a": 41.8, "along b": 23.8, "along c": 32.0, "mean": 30.9}, "mean_speed_1e5_m_s": 4.25, "ballistic_conductance_1e15_S_m2": {"(001)": 0.218, "(100)": 0.2, "(010)": 0.272, "(110)": 0.257, "(101)": 0.216, "(011)": 0.281, "(111)": 0.262}}, "HSE06": {"rho_lambda_1e-16_ohm_m2": {"along a": 51.7, "along b": 30.1, "along c": 38.1, "mean": 38.1}, "mean_speed_1e5_m_s": 4.3, "ballistic_conductance_1e15_S_m2": {"(001)": 0.182, "(100)": 0.165, "(010)": 0.22, "(110)": 0.205, "(101)": 0.178, "(011)": 0.226, "(111)": 0.21}}, "r²SCAN with spin–orbit coupling": {"rho_lambda_1e-16_ohm_m2": {"along a": 41.9, "along b": 24.6, "along c": 33.2, "mean": 31.7}, "mean_speed_1e5_m_s": 4.03, "ballistic_conductance_1e15_S_m2": {"(001)": 0.213, "(100)": 0.196, "(010)": 0.265, "(110)": 0.25, "(101)": 0.212, "(011)": 0.273, "(111)": 0.255}}}, "at_0_K": {"Hall_coefficient_1e-10_m3_C": {"r²SCAN": {"equal_mean_free_paths": {"field along a": 4.86, "field along b": 2.11, "field along c": -8.96, "mean": -0.662}, "equal_relaxation_times": {"field along a": 5.6, "field along b": 1.96, "field along c": -3.63, "mean": 1.31}}}, "largest_change_of_a_component_with_finer_meshes_and_sheets_in_r²SCAN": {"equal_mean_free_paths": {"1e-10_m3_C": 0.004, "percent_of_the_largest_component": 0.0}, "equal_relaxation_times": {"1e-10_m3_C": 0.016, "percent_of_the_largest_component": 0.3}}}, "copper_calculated_likewise": {"Hall_coefficient_at_295_K_1e-10_m3_C": {"with_the_phonons'_scattering": {"r²SCAN": -0.399, "PBEsol": -0.389, "RPBE": -0.477}, "equal_mean_free_paths": {"r²SCAN": -0.357, "PBEsol": -0.358, "LAK": -0.35, "HSE06": -0.375}, "equal_relaxation_times": {"r²SCAN": -0.452, "PBEsol": -0.453, "LAK": -0.444, "HSE06": -0.472}}, "transverse_magnetoresistance_at_100_T_nm_percent": {"r²SCAN": 0.027, "PBEsol": 0.027, "LAK": 0.027, "HSE06": 0.028}}, "structure_in_r²SCAN": {"conventional_cell": {"lengths_A": [6.8753, 4.2909, 7.5942], "angles_deg": [90.0, 90.0, 90.0]}, "primitive_vectors_A": [[6.8753, 0.0, 0.0], [0.0, 4.2909, 0.0], [0.0, 0.0, 7.5942]], "fractional_sites": [["Y", 0.0044, 0.25, 0.192], ["Y", 0.4956, 0.75, 0.692], ["Y", 0.9956, 0.75, 0.808], ["Y", 0.5044, 0.25, 0.308], ["Ir", 0.1597, 0.25, 0.5652], ["Ir", 0.3403, 0.75, 0.0652], ["Ir", 0.8403, 0.75, 0.4348], ["Ir", 0.6597, 0.25, 0.9348], ["Ge", 0.2937, 0.25, 0.8902], ["Ge", 0.2063, 0.75, 0.3902], ["Ge", 0.7063, 0.75, 0.1098], ["Ge", 0.7937, 0.25, 0.6098]]}, "notes_on_the_results": {"doubts": ["The mean Hall coefficient's sign depends on the scattering: r²SCAN's for equal paths is the opposite of that for equal times, and so may be wrong.", "In r²SCAN its bands' parts of the mean Hall coefficient for equal paths nearly cancel, so unequal scattering could change even its sign."]}, "run_times": ["r²SCAN relaxation of the crystal, with a search for lower electronic states, in our DFT code (12 atoms): 286 s on 32 vCPUs (Intel Xeon).", "r²SCAN Fermi sheets at 295 K, with their orbits in a magnetic field, in our DFT code (12 atoms): 98 s on 16 vCPUs (Intel Xeon).", "r²SCAN Fermi sheets at 0 K, with their orbits in a magnetic field, in our DFT code, 2 runs (12 atoms): 33 to 167 s each on 16 vCPUs (AMD EPYC, Intel Xeon).", "PBEsol Fermi sheets at 295 K, with their orbits in a magnetic field, in our DFT code (12 atoms): 28 s on 16 vCPUs (AMD EPYC).", "LAK Fermi sheets at 295 K, with their orbits in a magnetic field, in our DFT code (12 atoms): 64 s on 16 vCPUs (AMD EPYC 9755).", "HSE06 Fermi sheets at 295 K, with their orbits in a magnetic field, in our DFT code (12 atoms): 112 s on 16 vCPUs (AMD EPYC).", "r²SCAN with spin–orbit coupling Fermi sheets at 295 K, with their orbits in a magnetic field, in our DFT code (12 atoms): 190 s on 16 vCPUs (AMD EPYC)."]}